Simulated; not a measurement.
{"formula": "TaSe3", "space_group": "P2_1/m", "property": "orbital make-up of the electronic states", "method": {"name": "r²SCAN+rVV10, with Löwdin's projections of the states", "program": "our DFT code", "known_error": "In our tests on 61 crystals, our DFT code and VASP agreed within 0.05 eV on a centre and 1 point on a share nine times in ten, but another choice of orbitals often changes a share by 10 to 60% of itself, and typically moves a centre by 0.1 eV, or by 0.3 for an early metal's d and 0.7 for a metal's p."}, "notes": ["Our DFT code projects the states on free atoms' orbitals, made orthogonal by Löwdin's method, and our own script averages over energy, so counts and shares are approximate.", "A shell's centre is the mean energy of the middle 80% of its filled states, over all its element's atoms, and its marks are the means around their 10% and 90% points. Its count includes its share of the bonds, so a formally empty shell has one too.", "Energies are from the Fermi level, and states are counted down to −17 eV. A shell may have gaps between its marks, so its centre is a mean and needn't be a level. Weight in a distant band can pull a mark far out, and the centre too.", "Densities of states are of both spins, and are converged to about 5%, except beside narrow peaks and in dips. Those at the Fermi level are averaged over about 0.1 eV, so beside a steep edge they take in its tail.", "The rest of the states lies in shells that aren't named, such as most elements' outer s, or in no orbital, as between the atoms. Most metals' empty p shells aren't projected on, so their neighbours' counts and shares take in part of that weight.", "These states are calculated without spin–orbit coupling, which would split Se 4p and Ta 5d."], "structure": {"cell": {"a": 10.074, "b": 3.488, "c": 15.569, "beta": 108.06}, "sites": [["Ta", "2e", 0.0341, 0.25, 0.3823], ["Ta", "2e", 0.3346, 0.25, 0.0396], ["Ta", "2e", 0.3894, 0.25, 0.7056], ["Se", "2e", 0.123, 0.25, 0.5667], ["Se", "2e", 0.4068, 0.25, 0.2244], ["Se", "2e", 0.4623, 0.25, 0.9067], ["Se", "2e", 0.5811, 0.25, 0.4136], ["Se", "2e", 0.7567, 0.25, 0.5852], ["Se", "2e", 0.7762, 0.25, 0.2525], ["Se", "2e", 0.8249, 0.25, 0.0753], ["Se", "2e", 0.8386, 0.25, 0.9249], ["Se", "2e", 0.938, 0.25, 0.7373]], "relaxed_in": "r²SCAN+rVV10", "starting_structure": "a calculated one from the Materials Project"}, "values": {"filled_shells": {"Ta 5d": {"electrons_per_atom": 3.8, "centre_eV": null, "lower_mark_eV": null, "upper_mark_eV": -1.5}, "Se 4p": {"electrons_per_atom": 4.3, "centre_eV": -4.15, "lower_mark_eV": -6.8, "upper_mark_eV": -1.8}}, "states_at_the_fermi_level_per_eV_per_atom": 0.15, "mean_states_per_eV_per_atom_in_ranges_from_the_fermi_level": {"−1.5 to 0 eV": 0.2, "−0.3 to 0 eV": 0.14, "0 to 0.3 eV": 0.16, "0 to 1.5 eV": 0.53}, "shares_at_the_fermi_level_percent": {"Ta 5d": 62, "Se 4p": 32, "the rest": 6}, "states_at_the_fermi_level_per_eV_per_atom_of_its_element": {"Ta 5d": 0.38, "Se 4p": 0.065}}, "ground_state": {"method": "r²SCAN+rVV10", "program": "our DFT code", "energy_above_hull_meV_per_atom": 11, "magnetic_order": "none"}, "notes_on_the_results": {"notes": ["Part of Ta 5d lies far down, among the s bands, which pull its lower mark down to −10.3 eV, and can pull its centre too, which comes out at −4.05 eV, so neither is given as a value.", "Within 1.5 eV of the Fermi level the density of states, per eV and atom and averaged over about 0.1 eV, is highest (0.85) at +1.40 eV. Within 1.5 eV of the Fermi level it is lowest (0.083) at −0.45 eV.", "The remaining notes are on the crystal's structure and ground state.", "The crystal lies 11 meV per atom above another structure of this formula, one from the Materials Project in space group P2_1/m too but with its atoms arranged differently."]}, "run_times": {"this_property": ["Our DFT code, r²SCAN+rVV10 single point with density of states (24 atoms, 120 k-points, 665-point k-mesh for the density of states): 2.2 min on 16 vCPUs (AMD EPYC)."]}}